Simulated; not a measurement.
{"formula": "Nb3Pb", "space_group": "Pm-3n", "property": "relaxed structure and ground state", "method": {"name": "optB88-vdW", "program": "VASP 6.6.1", "in_general": "The crystal is relaxed with density functional theory in VASP, a plane-wave PAW code, using optB88-vdW, a nonlocal van der Waals functional, with spin. DFT starts from a learned potential's guess (PET-MAD or PET-OMat) where that lies near the starting structure, and from the starting structure too where the guess goes far. A few collinear magnetic orders are tried wherever a moment survives, and the relaxation keeps the starting symmetry unless such an order lowers it. All this is at 0 K, for perfectly ordered crystals, without zero-point energy, spin–orbit coupling or a Hubbard U. VASP gives the energies, forces and stresses, and our own optimiser moves the atoms and the cell, with the stress corrected for the finite cutoff."}, "values": {"volume_Å3_per_atom": 19.31, "density_g_per_cm3": 10.45, "formation_energy_eV_per_atom": 0.134, "band_gap_eV": 0.0, "magnetic_order": "none"}, "structure": {"cell": {"a": 5.366}, "sites": [["Nb", "6c", 0.25, 0, 0.5], ["Pb", "2a", 0, 0, 0]], "relaxed_in": "optB88-vdW", "starting_structure": "a measured one from the Crystallography Open Database", "before_relaxation": {"space_group": "Pm-3n", "cell": {"a": 5.27}, "sites": [["Nb", "6c", 0.25, 0, 0.5], ["Pb", "2a", 0, 0, 0]]}}, "measured": ["Measured at an unlisted temperature: a = 5.270 Å (Monatshefte für Chemie 94, 473, 1963; COD 1523834). The relaxed volume is 5.6% larger."], "notes_on_the_results": {"notes": ["Relaxed Nb₃Pb: space group Pm-3n, 8 atoms in the primitive cell, 19.31 Å³ per atom, 10.45 g/cm³", "Neighbours: Nb has 10 Nb (2 at 2.68 and 8 at 3.29 Å) and 4 Pb at 3.00 Å. Pb has 12 Nb at 3.00 Å [icosahedron].", "Formation energy: 0.134 eV per atom, from bcc Nb (space group Im-3m) and fcc Pb (space group Fm-3m).", "Magnetism: no moments. No lower state came from starting with parallel or opposed spins.", "Band gap (optB88-vdW): none, so it is a metal. The density of states at the Fermi level, averaged over about 0.1 eV, is 1.77 per eV per atom."]}, "run_times": {"this_calculation": ["VASP, optB88-vdW single point, 6 runs (8 atoms): from 27 s (256 k-points, light settings) to 1.7 min (256 k-points, spin-polarised, light settings) on 16 vCPUs, summing to 6.9 min.", "VASP, optB88-vdW single point, 3 runs (16 atoms, 128 k-points, spin-polarised, light settings): 4.0 to 5.0 min each on 32 vCPUs, summing to 13 min.", "The learned potential PET-OMat, finite-difference Hessian to precondition DFT's relaxation (8 atoms): 10 s on 4 vCPUs (AMD EPYC).", "VASP, optB88-vdW relaxation (8 atoms, 128 k-points, 3 steps): 2.1 min on 16 vCPUs (AMD EPYC).", "VASP, optB88-vdW single point with band energies (8 atoms, 500 k-points, bands at 48 k-points): 89 s on 16 vCPUs (Intel Xeon).", "Together these used 9.9 vCPU-hours."]}}